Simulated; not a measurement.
{"material": "amorphous SiO₂/largely crystalline HfO₂ with an oxide layer of 75% V and 25% Lu", "family": "dipole layers between amorphous silica and largely crystalline hafnia", "design": {"dopant": "Lu", "codopant": "V", "share": 75}, "added_cations_1e14_per_cm2": {"Lu": 1.81, "V": 5.44}, "method": "Learned potentials made this structure. NEP89 quenched the two films, and PET-MAD relaxed them, and then, with every mass set to 25 u, melted the middle of the stack at 5000 K, held it at 3200 K for 4.5 ps, cooled it to 1400 K in 9 ps and then to 100 K, and relaxed it. r²SCAN at 500 eV (PAW, Γ point, dipole correction) then relaxed it for up to 12 steps, towards 0.12 eV/Å. Atoms tagged 0 stayed where the potentials put them, and those tagged 2 moved as one body. The undoped stacks' and crystalline oxides' values were calculated beforehand in the DFT code, with the same PAW files. A threshold shift is the vacuum step of a blank, which is the same stack with a layer of HfO₂, less this stack's.", "check_against_measurements": "This method missed its check: for six elements, differences between mean shifts were 0.32 V off, where 0.25 was allowed and predicting no change gives 0.44. That supports a large change's direction, and not its size. The other quantities are unchecked. No measured shift was compared for Lu. No measured shift was compared for V.", "limits": "There is no silicon channel, gate metal or fixed charge, and the layer was put at the interface by hand. The potentials have no explicit long-range electrostatics. PET-MAD's energies favour large dipoles more than r²SCAN's do, so it probably exaggerates differences between layers. The slab's free faces can set its gap. The melt's height is fixed by an assumed volume for each oxide, which the added thickness mostly repeats.", "note": "This is one small glass. Its step scatters from glass to glass by 0.6 to 1.2 V, depending on the layer, so only the mean of many is a prediction. A state's shares are as the DFT code divides it among the atoms, and another division would give other shares.", "zero_of_the_shifts": "The blank only adds HfO₂ to HfO₂, which should shift nothing, yet its vacuum step lies 0.26 ± 0.05 V from that of the stack with no layer, for an unknown cause. So the zero of these shifts is unsure by about that much, and those from the blank were mostly more negative than the measured ones. This layer's mean shift is negative from the blank and positive from the stack with no layer, so the calculation doesn't show which way it moves a threshold.", "threshold_shift_of_all_cells_V": {"mean": -0.112, "standard_error": 0.066, "cells": 127, "mean_from_the_stack_with_no_layer": 0.15}, "r2SCAN": {"vacuum_step_hafnia_less_silica_eV": -1.691, "slab_gap_eV": 1.359, "highest_filled_state_shares": {"O": 0.91, "Si": 0.03, "Hf": 0.0, "V": 0.0, "Lu": 0.05}, "lowest_empty_state_shares": {"O": 0.23, "Si": 0.0, "Hf": 0.02, "V": 0.75, "Lu": 0.0}, "threshold_shift_V": 0.352, "largest_force_left_eV_per_angstrom": 0.077, "dopants": {"Lu": {"effective_coordination_number": 4.07, "oxygen_bond_angstrom": 2.126, "share_of_its_oxygens_on_Si": 0.78, "share_of_its_oxygens_on_Hf": 0.44}, "V": {"effective_coordination_number": 3.67, "oxygen_bond_angstrom": 1.715, "share_of_its_oxygens_on_Si": 0.25, "share_of_its_oxygens_on_Hf": 0.62}}, "Si_O_Si_bridges": 38, "oxygens_on_one_Si": 20, "O_O_bonds": 0}, "structure_from_the_learned_potentials": {"cell_angstrom": [10.5, 10.5, 30.0], "elements": "O Si O O O O Si O O O Si O O O Si O O Si O Si O Si O O O Si O Si Si O Si Si O O O O Si O O O O O Si O O O O O Si Si Si Si O O O O O O O O Si O O Si Si Si O O Si O Si O Hf O O O Hf Hf Hf O O O Hf Hf O O O Hf Hf O O Hf O O O O Hf O O Hf Hf Hf O O O O O O Hf O Hf O O O O O Hf O Hf Hf O Hf O Hf O O O O O O Hf O Hf O O O O O Hf Hf O O O O O V O O O O O V O O O Lu O O O O O Lu V V O V O O O V", "tags": "10101111011001011011101010001011110111000010000100101010010000010110110022222221112212211212111112211222112221112121212121212121221122121211121111111111111111111111111111", "positions_angstrom": [[7.092, 10.233, 15.231], [9.276, 6.598, 8.874], [0.422, 1.416, 10.503], [2.996, 5.014, 5.157], [7.719, 1.432, 11.422], [8.477, 8.623, 12.444], [9.354, 3.581, 14.235], [10.264, 9.327, 10.575], [1.563, 6.036, 6.888], [8.85, 6.935, 10.438], [0.645, 10.487, 11.34], [9.256, 2.443, 7.441], [2.486, 1.594, 8.881], [5.434, 0.508, 10.568], [8.118, 1.306, 7.33], [7.674, 9.564, 10.179], [3.906, 4.867, 12.043], [5.619, 5.34, 8.428], [2.301, 10.358, 11.27], [1.382, 2.503, 9.761], [8.596, 3.584, 12.8], [3.418, 9.474, 7.411], [9.824, 2.06, 14.441], [8.483, 7.932, 8.355], [7.429, 5.826, 17.081], [4.455, 5.193, 5.86], [5.246, 6.572, 5.497], [1.819, 4.564, 6.224], [6.612, 1.281, 15.351], [4.248, 5.209, 7.517], [0.035, 1.418, 15.781], [2.439, 4.226, 12.29], [8.263, 4.141, 15.347], [0.032, 4.624, 14.695], [0.328, 7.123, 8.82], [6.249, 5.98, 12.325], [8.809, 8.579, 10.889], [1.516, 5.534, 12.705], [0.644, 3.569, 8.728], [4.739, 2.2, 7.574], [10.146, 8.079, 6.446], [4.772, 8.794, 6.835], [6.251, 6.536, 13.814], [6.522, 4.073, 7.909], [7.016, 1.912, 6.296], [3.622, 9.763, 9.013], [6.17, 6.789, 7.956], [2.518, 3.181, 13.497], [5.922, 2.996, 6.818], [5.887, 7.631, 6.582], [7.038, 0.548, 10.205], [8.675, 8.676, 6.93], [0.234, 10.424, 12.891], [8.685, 10.321, 6.979], [2.001, 3.494, 10.899], [0.257, 4.085, 6.121], [2.465, 3.141, 6.745], [0.03, 7.29, 14.393], [2.119, 8.528, 7.264], [7.323, 1.287, 8.745], [10.026, 3.853, 7.574], [3.101, 0.407, 6.678], [5.366, 3.873, 5.558], [5.413, 4.862, 11.535], [0.922, 7.451, 7.327], [7.319, 2.593, 12.466], [6.12, 3.433, 11.788], [9.201, 5.213, 7.975], [1.471, 6.596, 13.934], [5.425, 5.264, 9.986], [3.167, 1.871, 7.426], [7.318, 8.254, 6.092], [9.704, 2.368, 23.314], [8.349, 9.372, 24.774], [3.099, 5.868, 24.784], [8.349, 5.867, 24.776], [9.717, 5.867, 23.307], [7.048, 4.115, 24.413], [9.717, 9.369, 23.305], [7.625, 1.723, 16.632], [3.991, 0.83, 18.964], [9.669, 9.587, 21.162], [1.802, 7.617, 24.414], [7.054, 7.618, 24.405], [1.786, 9.261, 20.592], [8.291, 0.632, 22.824], [5.899, 2.37, 24.842], [8.049, 9.902, 17.016], [0.217, 9.284, 19.28], [3.041, 4.11, 22.833], [8.976, 10.437, 18.807], [1.794, 0.62, 24.421], [1.734, 5.854, 17.823], [4.276, 9.65, 21.017], [2.93, 3.182, 16.57], [4.627, 6.166, 17.181], [8.212, 0.309, 20.725], [0.647, 2.368, 24.843], [5.57, 4.115, 23.029], [4.379, 2.498, 17.765], [0.109, 5.697, 19.217], [4.465, 5.868, 23.311], [0.321, 4.115, 23.031], [5.909, 5.873, 24.834], [3.88, 10.321, 13.64], [2.135, 6.034, 15.343], [3.053, 7.62, 22.83], [5.569, 0.622, 23.029], [4.452, 2.369, 23.32], [9.274, 2.27, 21.079], [2.866, 0.643, 20.709], [6.97, 4.391, 20.401], [5.91, 9.366, 24.835], [10.303, 2.674, 16.861], [5.58, 7.62, 23.017], [1.402, 2.455, 21.289], [7.048, 0.621, 24.413], [6.51, 1.231, 19.725], [4.464, 9.37, 23.313], [2.794, 7.52, 17.258], [3.09, 2.371, 24.802], [3.045, 7.577, 20.7], [8.292, 4.109, 22.825], [9.079, 6.367, 15.661], [0.658, 5.871, 24.838], [1.709, 6.04, 20.487], [3.098, 9.371, 24.785], [3.938, 2.36, 21.232], [0.321, 0.622, 23.03], [3.04, 0.632, 22.835], [3.036, 4.226, 20.69], [1.296, 3.751, 19.22], [1.796, 4.115, 24.42], [8.341, 2.37, 24.793], [9.926, 5.198, 17.213], [0.331, 7.619, 23.021], [9.472, 5.505, 21.051], [8.304, 7.62, 22.82], [8.346, 3.572, 17.266], [1.334, 4.453, 16.417], [8.765, 8.18, 16.397], [0.657, 9.365, 24.837], [4.157, 5.849, 21.201], [7.741, 6.776, 14.319], [5.651, 5.378, 14.857], [3.81, 8.716, 14.092], [4.348, 8.584, 11.312], [4.018, 3.864, 19.054], [5.325, 7.856, 13.912], [6.763, 9.438, 20.612], [3.744, 7.853, 18.922], [5.65, 10.265, 19.573], [6.797, 2.022, 13.916], [1.014, 0.977, 19.335], [1.39, 8.78, 17.745], [9.493, 9.268, 14.055], [1.559, 1.056, 15.609], [9.734, 0.042, 16.032], [6.083, 3.677, 17.304], [2.402, 7.877, 13.467], [3.552, 8.7, 15.753], [3.219, 1.644, 14.641], [8.434, 4.098, 20.892], [3.937, 9.983, 10.686], [9.258, 3.746, 19.195], [0.409, 2.452, 19.946], [9.954, 7.49, 19.159], [6.193, 9.716, 18.057], [5.083, 1.551, 15.882], [5.869, 5.304, 16.592]]}, "structure_after_r2SCAN": {"cell_angstrom": [10.5, 10.5, 30.0], "elements": "O Si O O O O Si O O O Si O O O Si O O Si O Si O Si O O O Si O Si Si O Si Si O O O O Si O O O O O Si O O O O O Si Si Si Si O O O O O O O O Si O O Si Si Si O O Si O Si O Hf O O O Hf Hf Hf O O O Hf Hf O O O Hf Hf O O Hf O O O O Hf O O Hf Hf Hf O O O O O O Hf O Hf O O O O O Hf O Hf Hf O Hf O Hf O O O O O O Hf O Hf O O O O O Hf Hf O O O O O V O O O O O V O O O Lu O O O O O Lu V V O V O O O V", "tags": "10101111011001011011101010001011110111000010000100101010010000010110110022222221112212211212111112211222112221112121212121212121221122121211121111111111111111111111111111", "positions_angstrom": [[7.147, 10.126, 15.126], [9.276, 6.598, 8.874], [0.435, 1.406, 10.496], [2.996, 5.014, 5.157], [7.803, 1.354, 11.378], [8.501, 8.6, 12.409], [9.472, 3.517, 14.101], [10.271, 9.32, 10.536], [1.563, 6.036, 6.888], [8.858, 6.915, 10.434], [0.676, 10.464, 11.296], [9.256, 2.443, 7.441], [2.486, 1.594, 8.881], [5.457, 0.498, 10.574], [8.118, 1.306, 7.33], [7.664, 9.523, 10.147], [4.013, 4.714, 12.124], [5.619, 5.34, 8.428], [2.333, 10.331, 11.243], [1.388, 2.496, 9.746], [8.693, 3.528, 12.684], [3.418, 9.474, 7.411], [9.994, 2.015, 14.294], [8.483, 7.932, 8.355], [7.58, 5.698, 16.971], [4.455, 5.193, 5.86], [5.246, 6.572, 5.497], [1.819, 4.564, 6.224], [6.715, 1.18, 15.247], [4.248, 5.209, 7.517], [0.146, 1.319, 15.63], [2.5, 4.163, 12.271], [8.383, 4.018, 15.236], [0.112, 4.598, 14.57], [0.328, 7.123, 8.82], [6.345, 5.917, 12.219], [8.816, 8.565, 10.851], [1.619, 5.512, 12.606], [0.644, 3.569, 8.728], [4.739, 2.2, 7.574], [10.146, 8.079, 6.446], [4.772, 8.794, 6.835], [6.434, 6.452, 13.711], [6.522, 4.073, 7.909], [7.016, 1.912, 6.296], [3.622, 9.763, 9.013], [6.17, 6.789, 7.956], [2.465, 3.15, 13.52], [5.922, 2.996, 6.818], [5.887, 7.631, 6.582], [7.057, 0.513, 10.18], [8.675, 8.676, 6.93], [0.312, 10.37, 12.853], [8.685, 10.321, 6.979], [2.068, 3.447, 10.882], [0.257, 4.085, 6.121], [2.465, 3.141, 6.745], [0.208, 7.235, 14.314], [2.119, 8.528, 7.264], [7.323, 1.287, 8.745], [10.026, 3.853, 7.574], [3.101, 0.407, 6.678], [5.366, 3.873, 5.558], [5.474, 4.781, 11.5], [0.922, 7.451, 7.327], [7.414, 2.537, 12.389], [6.214, 3.363, 11.702], [9.201, 5.213, 7.975], [1.635, 6.556, 13.841], [5.357, 5.219, 9.971], [3.167, 1.871, 7.426], [7.318, 8.254, 6.092], [9.78, 2.154, 23.178], [8.426, 9.158, 24.639], [3.175, 5.653, 24.649], [8.425, 5.653, 24.64], [9.793, 5.652, 23.172], [7.124, 3.901, 24.278], [9.793, 9.155, 23.17], [7.728, 1.604, 16.528], [4.109, 0.653, 18.835], [9.763, 9.382, 21.022], [1.878, 7.403, 24.278], [7.13, 7.404, 24.27], [1.884, 9.058, 20.421], [8.367, 0.418, 22.688], [5.976, 2.156, 24.706], [8.143, 9.776, 16.878], [0.315, 9.08, 19.13], [3.117, 3.896, 22.697], [9.083, 10.248, 18.675], [1.871, 0.406, 24.286], [1.886, 5.623, 17.698], [4.367, 9.445, 20.888], [3.055, 3.023, 16.448], [4.763, 6.037, 17.062], [8.302, 0.091, 20.589], [0.723, 2.154, 24.708], [5.646, 3.901, 22.894], [4.504, 2.346, 17.649], [0.24, 5.502, 19.096], [4.541, 5.654, 23.176], [0.397, 3.901, 22.895], [5.985, 5.659, 24.698], [4.054, 10.249, 13.57], [2.283, 5.943, 15.236], [3.13, 7.406, 22.694], [5.645, 0.408, 22.894], [4.529, 2.155, 23.185], [9.364, 2.073, 20.947], [2.969, 0.43, 20.571], [7.061, 4.254, 20.296], [5.986, 9.152, 24.7], [10.433, 2.563, 16.721], [5.656, 7.405, 22.882], [1.474, 2.119, 21.237], [7.124, 0.406, 24.277], [6.63, 1.048, 19.572], [4.54, 9.155, 23.178], [2.899, 7.343, 17.105], [3.167, 2.157, 24.666], [3.18, 7.394, 20.559], [8.368, 3.895, 22.69], [9.246, 6.245, 15.562], [0.734, 5.657, 24.702], [1.84, 5.867, 20.346], [3.174, 9.157, 24.65], [4.026, 2.157, 21.093], [0.397, 0.408, 22.895], [3.116, 0.417, 22.699], [3.159, 4.054, 20.556], [1.385, 3.557, 19.231], [1.872, 3.901, 24.285], [8.417, 2.156, 24.657], [10.067, 5.043, 17.106], [0.408, 7.404, 22.885], [9.576, 5.311, 20.928], [8.38, 7.406, 22.684], [8.46, 3.447, 17.14], [1.466, 4.307, 16.24], [8.883, 8.08, 16.258], [0.733, 9.151, 24.701], [4.277, 5.655, 21.067], [7.947, 6.616, 14.18], [5.812, 5.301, 14.745], [4.021, 8.638, 14.024], [4.401, 8.548, 11.272], [4.133, 3.709, 18.923], [5.552, 7.803, 13.849], [6.84, 9.251, 20.476], [3.828, 7.691, 18.771], [5.746, 10.091, 19.413], [6.909, 1.97, 13.845], [1.125, 0.794, 19.176], [1.454, 8.559, 17.567], [9.61, 9.15, 13.995], [1.661, 0.898, 15.492], [9.792, -0.021, 15.884], [6.203, 3.551, 17.176], [2.622, 7.795, 13.387], [3.748, 8.586, 15.678], [3.307, 1.57, 14.552], [8.53, 3.926, 20.75], [3.977, 9.956, 10.678], [9.316, 3.569, 19.074], [0.515, 2.215, 19.891], [10.07, 7.284, 19.056], [6.283, 9.538, 17.908], [5.186, 1.438, 15.779], [6.015, 5.186, 16.481]]}, "run_times": ["melt and quench of 2 cells with the learned potential PET-MAD, 64 runs (170 atoms): 2,165 to 5,495 s each on 4 vCPUs (AMD EPYC, Intel Xeon).", "r²SCAN relaxation, 128 runs (170 atoms): 115 to 897 s each on 16 vCPUs (AMD EPYC, Intel Xeon).", "HSE06 single point, 4 runs (170 atoms): 672 to 1,406 s each on 16 vCPUs (AMD EPYC, Intel Xeon)."]}